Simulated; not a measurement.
{"material": "amorphous Hf₇₇Si₉Zr₉Ta₅ oxide", "family": "amorphous high-κ oxides", "design": {"base": "Hf", "second": "Ta", "second_percent": 5, "third": "Si", "third_percent": 9, "fourth": "Zr", "fourth_percent": 9, "nitrogen": 0}, "nominal_atomic_percent": {"Hf": 25.45, "O": 66.94, "Si": 2.98, "Ta": 1.65, "Zr": 2.98}, "method": "One cell of this glass, which learned potentials quenched from the melt and DFT then relaxed. One cell's values scatter about the glass's. Springs kept the hot anions from pairing. So fast a quench leaves more disorder than a real glass has, and the composition may really crystallise or unmix. VASP then calculated the cells in r²SCAN+rVV10 at one k-point, without spin. A learned potential proposes how the ions follow a strain or a field, and directions in which it slides are pinned. That can leave one cell's modulus a fifth too high. The moduli are Voigt's averages, an upper bound. Neighbours are counted within 1.32 times the cation's usual distance to its three nearest anions, and their means are over the cations. The mean bond length averages each kind of bond's median. The formation energy is from the elements' crystals and molecules, with no correction. The electrons' responses are plain r²SCAN's. The spectrum is of independent electrons on a finer mesh, with the empty bands raised by HSE06's shift. Tauc's line is fitted where α is 30,000 to 200,000 per cm, and no gap is given where it ends well below the cells' lowest transitions. The index is at 633 nm, from ε∞ in a finite field, with that spectrum's dispersion.", "check_against_measurements": {"summary": "Against measurements on dense films and bulk glasses of oxides and oxynitrides, this method's mean error, and its root-mean-square error in a change, were: density 1% low and 5% (45 cases); Young's modulus 18% low and 21% (29 cases); index 1% high and 3% (34 cases); dielectric constant κ 3% low and 37% (76 cases); Tauc gap 13% low and 23% (31 cases, and 1 with no value). Over amorphous materials of all sorts, they were 1% high and 2% for 50 bond lengths, and 1% high and 13% for 53 coordination numbers. No formation energy or thermal conductivity was compared.", "properties": {"density": {"bar": "met", "least_change_taken_as_resolved": "12%"}, "Young's modulus": {"bar": "missed, with an error in a change of 21% (23% among films), against a bar of 11% and 64% for predicting no change", "least_change_taken_as_resolved": "26%"}, "refractive index": {"bar": "missed, with an error in a change of 4.1% among films, against a bar of 3.5% and 19% for predicting no change", "least_change_taken_as_resolved": "7%"}, "dielectric constant κ": {"bar": "missed, with an error in a change of 37% (45% among films), against a bar of 15% and 90% for predicting no change", "least_change_taken_as_resolved": "57%"}, "Tauc gap": {"bar": "missed, with an error in a change of 23%, against a bar of 9% and 39% for predicting no change", "least_change_taken_as_resolved": "26%"}, "mean bond length": {"bar": "missed, with an error in a change of 2.7% among films, against a bar of 2% and 22% for predicting no change", "least_change_taken_as_resolved": "4%"}, "mean coordination number": {"bar": "missed, with an error in a change of 13% (15% among films), against a bar of 10% and 69% for predicting no change", "least_change_taken_as_resolved": "17%"}}}, "atoms_in_the_cell": {"Hf": 26, "O": 69, "Si": 3, "Ta": 2, "Zr": 3}, "density_g_per_cm3": 8.509, "youngs_modulus_gpa": 127.139, "mean_coordination": 6.176, "mean_bond_length_angstrom": 2.08, "formation_energy_ev_per_atom": -3.591, "static_dielectric_constant": 17.964, "refractive_index": 2.074, "tauc_gap_ev": 5.282, "bulk_modulus_gpa": 127.018, "shear_modulus_gpa": 47.683, "electronic_dielectric_constant": 4.172, "hse06_gap_between_levels_at_gamma_ev": 4.796, "failures": [], "structure_from_the_learned_potential": {"cubic_cell_side_angstrom": 10.825, "positions_angstrom": {"Hf": [[6.746, 2.44, 3.591], [3.832, 8.009, 7.663], [6.494, 4.838, 0.723], [1.73, 1.478, 10.451], [1.469, 10.82, 3.234], [5.884, 2.903, 9.174], [1.325, 8.644, 5.864], [1.305, 0.927, 7.035], [0.976, 4.093, 1.754], [7.121, 8.335, 6.028], [7.885, 6.335, 8.932], [10.522, 2.927, 4.98], [9.383, 2.217, 9.068], [6.927, 6.253, 3.506], [8.423, 7.583, 0.988], [9.065, 2.451, 1.322], [3.217, 3.664, 7.008], [10.488, 8.548, 8.432], [4.248, 1.843, 1.555], [4.883, 0.439, 6.202], [3.062, 5.084, 10.033], [1.586, 7.338, 1.964], [4.131, 8.558, 3.726], [4.759, 7.684, 0.159], [7.204, 9.7, 9.077], [3.82, 4.771, 3.673]], "O": [[5.503, 5.14, 2.644], [3.247, 6.674, 3.125], [6.541, 6.914, 1.496], [8.566, 10.273, 4.9], [5.453, 3.048, 0.339], [10.538, 8.049, 1.155], [10.01, 6.586, 8.863], [7.617, 2.501, 7.798], [8.768, 6.532, 2.703], [1.943, 4.922, 8.158], [8.484, 2.784, 5.226], [2.224, 3.77, 3.218], [3.764, 0.646, 10.742], [9.831, 3.962, 8.255], [4.729, 10.234, 4.592], [1.741, 8.013, 7.844], [10.765, 2.923, 0.293], [4.595, 5.614, 0.379], [3.383, 1.708, 6.509], [6.696, 10.197, 6.923], [5.12, 9.137, 1.773], [6.702, 4.446, 4.649], [3.902, 6.685, 9.139], [1.603, 5.596, 0.517], [6.483, 4.858, 9.41], [1.81, 10.586, 5.272], [10.664, 7.253, 6.382], [8.226, 6.976, 5.071], [8.347, 5.783, 0.023], [5.968, 0.787, 2.221], [7.843, 5.391, 7.117], [10.453, 4.889, 5.459], [6.424, 1.633, 5.492], [10.116, 1.562, 6.627], [6.606, 10.51, 10.771], [0.175, 9.948, 7.068], [8.383, 1.199, 2.895], [8.339, 8.288, 7.757], [5.443, 3.641, 7.132], [6.785, 7.776, 9.904], [5.319, 0.93, 8.614], [3.662, 4.925, 5.602], [7.995, 2.851, 10.417], [10.259, 3.269, 2.883], [4.843, 2.846, 3.288], [8.592, 0.288, 8.46], [8.996, 8.972, 10.155], [9.339, 0.702, 0.256], [0.479, 5.794, 2.793], [2.865, 1.175, 2.758], [2.892, 7.866, 0.565], [3.903, 10.018, 7.429], [2.535, 0.555, 8.756], [1.315, 2.947, 6.271], [1.043, 0.312, 1.086], [10.641, 1.014, 4.151], [2.601, 3.064, 0.573], [3.861, 3.464, 9.006], [7.764, 9.356, 1.926], [10.241, 10.061, 2.621], [5.933, 7.76, 4.31], [0.588, 9.693, 9.841], [4.609, 9.24, 9.495], [0.586, 8.069, 4.053], [0.502, 1.685, 8.87], [2.423, 9.149, 2.791], [7.566, 3.633, 2.124], [3.253, 8.048, 5.607], [5.751, 7.552, 7.117]], "Si": [[6.404, 10.162, 1.519], [4.051, 10.792, 9.14], [9.349, 0.112, 3.635]], "Ta": [[7.148, 3.875, 6.398], [10.357, 9.947, 0.533]], "Zr": [[0.094, 5.369, 7.488], [8.224, 0.839, 6.476], [10.135, 6.578, 4.338]]}}, "structure_relaxed_by_dft": {"cubic_cell_side_angstrom": 10.805, "positions_angstrom": {"Hf": [[6.726, 2.426, 3.589], [3.82, 7.982, 7.647], [6.487, 4.812, 0.719], [1.735, 1.478, 10.428], [1.453, 10.784, 3.226], [5.881, 2.887, 9.166], [1.328, 8.64, 5.856], [1.32, 0.93, 7.021], [0.983, 4.089, 1.757], [7.092, 8.331, 5.987], [7.852, 6.323, 8.898], [10.518, 2.925, 4.971], [9.374, 2.203, 9.076], [6.929, 6.221, 3.49], [8.419, 7.568, 0.98], [9.047, 2.465, 1.324], [3.221, 3.661, 7.012], [10.45, 8.542, 8.399], [4.228, 1.851, 1.564], [4.877, 0.432, 6.199], [3.054, 5.068, 10.011], [1.59, 7.328, 1.948], [4.125, 8.529, 3.714], [4.765, 7.654, 0.16], [7.168, 9.679, 9.046], [3.824, 4.763, 3.683]], "O": [[5.49, 5.122, 2.625], [3.247, 6.657, 3.112], [6.544, 6.891, 1.496], [8.531, 10.25, 4.883], [5.45, 3.023, 0.346], [10.535, 8.04, 1.138], [9.976, 6.583, 8.847], [7.612, 2.492, 7.794], [8.772, 6.527, 2.691], [1.941, 4.911, 8.152], [8.472, 2.782, 5.219], [2.213, 3.775, 3.244], [3.754, 0.639, 10.73], [9.818, 3.951, 8.252], [4.776, 10.187, 4.591], [1.729, 7.99, 7.828], [10.745, 2.931, 0.28], [4.59, 5.592, 0.377], [3.381, 1.704, 6.518], [6.677, 10.184, 6.91], [5.12, 9.108, 1.774], [6.667, 4.432, 4.643], [3.904, 6.664, 9.125], [1.608, 5.591, 0.523], [6.46, 4.845, 9.378], [1.828, 10.572, 5.258], [10.642, 7.252, 6.372], [8.215, 6.977, 5.051], [8.32, 5.775, 0.009], [5.952, 0.785, 2.23], [7.848, 5.382, 7.085], [10.415, 4.88, 5.455], [6.411, 1.646, 5.496], [10.112, 1.566, 6.614], [6.586, 10.495, 10.748], [0.174, 9.941, 7.044], [8.363, 1.203, 2.881], [8.308, 8.279, 7.734], [5.421, 3.63, 7.131], [6.766, 7.766, 9.887], [5.315, 0.915, 8.592], [3.661, 4.94, 5.614], [7.965, 2.873, 10.411], [10.245, 3.264, 2.878], [4.82, 2.841, 3.288], [8.582, 0.28, 8.444], [8.963, 8.963, 10.136], [9.324, 0.734, 0.231], [0.488, 5.79, 2.795], [2.832, 1.179, 2.758], [2.896, 7.858, 0.548], [3.881, 9.99, 7.405], [2.523, 0.537, 8.745], [1.329, 2.946, 6.249], [1.037, 0.312, 1.076], [10.61, 1.004, 4.144], [2.601, 3.063, 0.598], [3.849, 3.429, 9.013], [7.76, 9.346, 1.919], [10.215, 10.046, 2.594], [5.899, 7.692, 4.317], [0.583, 9.682, 9.803], [4.607, 9.213, 9.469], [0.585, 8.089, 4.043], [0.513, 1.694, 8.848], [2.431, 9.132, 2.767], [7.556, 3.644, 2.146], [3.25, 8.033, 5.591], [5.747, 7.543, 7.116]], "Si": [[6.391, 10.148, 1.516], [4.04, 10.765, 9.133], [9.319, 0.103, 3.616]], "Ta": [[7.133, 3.859, 6.39], [10.325, 9.934, 0.514]], "Zr": [[0.085, 5.368, 7.481], [8.223, 0.84, 6.473], [10.124, 6.579, 4.332]]}}, "run_times": ["melt and quench on the learned potential PET-MAD-S 1.6 (with VASP's single points, to correct its pressure), 6 runs (99 to 103 atoms): 5,738 to 6,474 s each on 4 vCPUs (AMD EPYC).", "r²SCAN+rVV10 relaxation in VASP, 6 runs (99 to 103 atoms): 291 to 998 s each on 16 vCPUs (AMD EPYC, Intel Xeon).", "r²SCAN response to a field in VASP, 4 runs (100 to 103 atoms): 879 to 1,998 s each on 16 vCPUs (AMD EPYC, Intel Xeon).", "r²SCAN+rVV10 force constants in VASP, 4 runs (100 to 103 atoms): 489 to 805 s each on 16 vCPUs (AMD EPYC, Intel Xeon).", "r²SCAN+rVV10 elastic constants in VASP, 6 runs (99 to 103 atoms): 813 to 1,565 s each on 16 vCPUs (AMD EPYC, Intel Xeon).", "HSE06 levels in VASP, 4 runs (100 to 103 atoms): 143 to 274 s each on 16 vCPUs (AMD EPYC).", "r²SCAN optical spectrum in VASP, 4 runs (100 to 103 atoms): 564 to 586 s each on 16 vCPUs (AMD EPYC, Intel Xeon)."]}